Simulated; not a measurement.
{"formula": "SrAl2O(BO3)2", "space_group": "R32", "property": "electric field gradients and quadrupole couplings", "method": {"name": "r²SCAN", "program": "dft", "known_error": "In our tests on 74 crystals, 83 quadrupole couplings of various elements lay typically 10% from the measured ones, and within 25% four times in five, though small ones can be far off."}, "notes": ["The gradients are for atoms at rest. Vzz is the tensor's principal value of largest size. A coupling is the size of eQVzz/h, for the isotope's tabulated quadrupole moment Q (Stone, IAEA, INDC(NDS)-0833, 2021). A site's number counts its element's sites in the structure's order.", "The remaining notes are on the crystal's structure and ground state.", "The gap in r²SCAN is typically 20 to 30% too narrow, by our tests."], "caution": "Some of these results are doubtful; see the notes after them.", "structure": {"cell": {"a": 4.903, "c": 24.115}, "sites": [["Sr", "3a", 0, 0, 0], ["Al", "6c", 0, 0, 0.4304], ["B", "6c", 0, 0, 0.2651], ["O", "3b", 0, 0, 0.5], ["O", "18f", 0.0293, 0.4211, 0.9342]], "relaxed_in": "r²SCAN", "starting_structure": "a calculated one from the Open Quantum Materials Database"}, "values": {"sites": {"Sr": {"Vzz_1e21_V_per_m2": -5.76, "asymmetry": 0.0, "isotope": "87Sr", "quadrupole_coupling_size_MHz": 42.5, "highest_NQR_line_MHz": 7.08}, "Al": {"Vzz_1e21_V_per_m2": -3.03, "asymmetry": 0.0, "Vzz_axis": "along c (towards a neighbouring O)", "isotope": "27Al", "quadrupole_coupling_size_MHz": 10.7, "highest_NQR_line_MHz": 3.22}, "B": {"Vzz_1e21_V_per_m2": 2.72, "asymmetry": 0.0, "isotope": "11B", "quadrupole_coupling_size_MHz": 2.67, "highest_NQR_line_MHz": 1.34}, "O1": {"Vzz_1e21_V_per_m2": 4.24, "asymmetry": 0.0, "isotope": "17O", "quadrupole_coupling_size_MHz": 2.63, "highest_NQR_line_MHz": 0.788}, "O2": {"Vzz_1e21_V_per_m2": 6.65, "asymmetry": 0.87, "isotope": "17O", "quadrupole_coupling_size_MHz": 4.12, "highest_NQR_line_MHz": 1.11}}}, "ground_state": {"method": "r²SCAN", "program": "dft", "energy_above_hull_meV_per_atom": 23, "magnetic_order": "none"}, "notes_on_the_results": {"notes": ["By Löwdin's projections, Al's p orbital along the axis of Vzz holds 0.39 electrons, and the two across it 0.37 each on average. These counts move charge from anions to cations, so they compare only between sites with like neighbours, and to about 0.03 electron. In our tests an imbalance of under 0.2 electron followed the gradient poorly.", "Where the asymmetry is near 1, Vzz's sign and axis say little."]}, "run_times": {"this_property": ["r²SCAN single point with electric field gradients (12 atoms, 256 k-points): 8 s on 4 vCPUs (AMD EPYC).", "r²SCAN single point (12 atoms, 256 k-points): 12 s on 4 vCPUs (AMD EPYC).", "Together these used 80 vCPU-seconds."]}}